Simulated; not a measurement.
{"formula": "Nb10Ge6N", "space_group": "P-31m", "property": "electric field gradients and quadrupole couplings", "method": {"name": "r²SCAN", "program": "dft", "known_error": "In our tests on 74 crystals, 83 quadrupole couplings of various elements lay typically 10% from the measured ones, and within 25% four times in five, though small ones can be far off."}, "notes": ["The gradients are for atoms at rest. Vzz is the tensor's principal value of largest size. A coupling is the size of eQVzz/h, for the isotope's tabulated quadrupole moment Q (Stone, IAEA, INDC(NDS)-0833, 2021). A site's number counts its element's sites in the structure's order."], "caution": "Some of these results are doubtful; see the notes after them.", "structure": {"cell": {"a": 7.668, "c": 5.297}, "sites": [["Nb", "2c", "1/3", "2/3", 0], ["Nb", "2d", "1/3", "2/3", 0.5], ["Nb", "6k", 0.2379, 0, 0.2402], ["Ge", "6k", 0.3992, 0, 0.743], ["N", "1a", 0, 0, 0]], "relaxed_in": "r²SCAN", "starting_structure": "a guess, made by putting other elements into another crystal's structure, and relaxing or resizing it with learned potentials"}, "values": {"sites": {"Nb1": {"Vzz_1e21_V_per_m2": -5.62, "asymmetry": 0.0, "Vzz_axis": "along c (towards a neighbouring Nb)", "isotope": "93Nb", "quadrupole_coupling_size_MHz": 43.5, "highest_NQR_line_MHz": 7.24}, "Nb2": {"Vzz_1e21_V_per_m2": -3.45, "asymmetry": 0.0, "Vzz_axis": "along c (towards a neighbouring Nb)", "isotope": "93Nb", "quadrupole_coupling_size_MHz": 26.7, "highest_NQR_line_MHz": 4.45}, "Nb3": {"Vzz_1e21_V_per_m2": 3.49, "asymmetry": 0.49, "Vzz_axis": "at 65° to its shortest bond (to N)", "isotope": "93Nb", "quadrupole_coupling_size_MHz": 27.0, "highest_NQR_line_MHz": 4.41}, "Ge": {"Vzz_1e21_V_per_m2": 9.69, "asymmetry": 0.83, "isotope": "73Ge", "quadrupole_coupling_size_MHz": 45.9, "highest_NQR_line_MHz": 7.2}, "N": {"Vzz_1e21_V_per_m2": -0.09, "asymmetry": 0.0, "isotope": "14N", "quadrupole_coupling_size_MHz": 0.045, "highest_NQR_line_MHz": 0.033}}}, "ground_state": {"method": "r²SCAN", "program": "dft", "energy_above_hull_meV_per_atom": 0, "magnetic_order": "none"}, "notes_on_the_results": {"notes": ["By Löwdin's projections, Nb1's d orbitals hold 4.40 electrons, and dxy + dx²−y² − (dxz + dyz)/2 − dz² is −0.14, with z along the axis of Vzz; Nb2's d orbitals hold 4.49 electrons, and dxy + dx²−y² − (dxz + dyz)/2 − dz² is −0.04, with z along the axis of Vzz; Nb3's d orbitals hold 4.26 electrons, and dxy + dx²−y² − (dxz + dyz)/2 − dz² is +0.06, with z along the axis of Vzz. These counts move charge from anions to cations, so they compare only between sites with like neighbours, and to about 0.03 electron. A positive imbalance makes Vzz more positive, but uneven p orbitals, which aren't counted, often outweigh it.", "At Ge and N, a coarser mesh of k-points may change the gradient by up to a quarter, or by 0.04 × 10²¹ V/m² where it is small.", "Where the asymmetry is near 1, Vzz's sign and axis say little."]}, "run_times": {"this_property": ["r²SCAN single point with electric field gradients, 2 runs (17 atoms): 11 s (490 k-points) and 17 s (768 k-points) on 16 vCPUs (AMD EPYC).", "r²SCAN single point (17 atoms, 490 k-points): 16 s on 16 vCPUs (AMD EPYC).", "Together these used 12 vCPU-minutes."]}}